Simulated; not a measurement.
{"step": "C2H2* + O* → CHC* + OH*", "face": "Mo(110)", "about": "Part of a network of reactions for the thermal atomic layer deposition of Mo on itself. The slab was cut from the crystal at rev-vdW-DF2's lattice (a = 3.149 Å), and is 6.7 Å thick, with its lowest 50% of atoms held. In rev-vdW-DF2's tests of this slab with Cl, CO and an adatom, a finer k-mesh than the energies' moved an energy of adsorption by up to 0.03 eV (1.5%), a wider cell (where the site was the same) by 0.02 eV (0.8%), and more held layers by 0.02 eV (0.9%), where the percentages are of those energies' mean size. ", "method": "Plane-wave PAW DFT in our DFT code. rev-vdW-DF2 made the structures and vibrations, from starts that learned potentials proposed, and r²SCAN+rVV10, optB88-vdW and RPBE are single points on those structures. optB88-vdW is close kin to rev-vdW-DF2, so their agreement shows little, and RPBE has no dispersion, so it binds large fragments too weakly. A star marks what is adsorbed. Each fragment is alone in its cell on a clean face, where a film that grows is crowded and rough. Energies are electronic, with no zero-point energy unless they say so. The slab is Mo64, with its lowest 32 atoms held, in a cell of 1.12 nm² by 22.5 Å, with a dipole correction. Its k-mesh is 2×2 shifted for structures and 3×3 for energies, which are extrapolated from a Gaussian smearing of 0.2 eV. Each energy had a search for lower electronic states. rev-vdW-DF2's also tested for a magnet, and the other methods have spin only where it found one. Wavenumbers are with the slab held still, so by the reduced mass the stretch of a bond to one of its atoms is too low, by up to about half where that atom is much the lighter. Reactants and products are each at their lowest found, and apart, from runs that aren't among those timed here. Atoms count as bonded within 1.22 times the sum of their covalent radii plus 0.1 Å, and hollows of different stacking aren't told apart.", "search": "The learned potential PET-MAD began 18 scans and 40 guesses with the bonds half made, and refined the lowest, which it also tried at 24 other places. Another learned potential climbed from 32 copies of the lowest tops. DFT tried 1 of the lowest paths, and a lower one may exist. Moves between sites and conformers are taken to be faster than the step. One calculator jumped between all these structures, which is the likely cause of any warning on its trajectory's energy.", "known_errors": ["Against 15 barriers of small molecules on Ru, Rh, Ir and NiAl, derived from measurements (three are those of functionals that match molecular beams, one of them RPBE), the mean absolute error was 0.41 eV (46% of the mean size) in rev-vdW-DF2, 0.50 (55%) in r²SCAN+rVV10, 0.35 (39%) in optB88-vdW and 0.16 (18%) in RPBE. On average rev-vdW-DF2 put the 7 from the gas 0.56 eV (77%) too low, the 5 splittings on the surface 0.29 eV (31%) too low and the 3 recombinations 0.28 eV (22%) too high. In rev-vdW-DF2, 29 differences between them of over 0.2 eV (0.87 on average) were 58% off, and 86% had the right sign. So rev-vdW-DF2 missed our pass mark (0.2 eV and 25%, with differences under 50% off and 85% right in sign). RPBE met it. Trends between faces are barely tested. No measured case had a halogen, a precursor or a large ligand, or was on Mo or a silicide.", "A random 162 steps were searched again on PET-MAD alone, about three times as hard and from another seed. In rev-vdW-DF2 its top was over 0.1 eV lower (about 14% of a typical barrier) in 24, and that much higher in 11. Only 10 of the lower ones were converged saddles that lead to the products, and those were at most 0.5 eV lower.", "As a test of the program alone, VASP made r²SCAN+rVV10 single points on the same structures for 1099 steps of smaller fragments without spin. Its barriers differed from our DFT code's by a mean 0.004 eV (0.6% of their mean size), and by at most 0.03."], "outcome": "The top is a saddle that was converged on DFT's forces, with a negative curvature along its mode. DFT relaxations from its two sides gave the structures before and after it. Those could stop at 0.05 eV/Å, so either may be a shelf and no true minimum.", "top_above_the_reactants_eV": {"rev-vdW-DF2": 1.74, "r²SCAN+rVV10": 1.82, "optB88-vdW": 1.82, "RPBE": 1.81, "range": "0.08 eV, 4% of their mean size (0.08 eV without RPBE)"}, "reaction_energy_eV": {"rev-vdW-DF2": 1.08, "r²SCAN+rVV10": 1.09, "optB88-vdW": 1.1, "RPBE": 1.12, "range": "0.04 eV, 4% of their mean size (0.02 eV without RPBE)", "signs": "agree"}, "rates": {"about": "By transition-state theory, at kT/h over the highest in free energy of the top and the two sides, with no tunnelling, diffusion or count of equivalent paths. Where two fragments meet, a constant is per site, and is to be multiplied by both coverages. The adsorbate's atoms vibrate harmonically on a rigid slab, with imaginary modes and those under 50 cm⁻¹ raised to that, which understates the entropy of what is loosely bound.", "°C": [200, 300, 400], "forward": {"rev-vdW-DF2_zero_point_change_to_the_top_eV": -0.14, "rev-vdW-DF2_prefactor_over_the_top_at_300_°C_per_s": "9.1e+12", "log10_rate_constant_per_s": {"rev-vdW-DF2": [-4.1, -1.1, 1.1], "r²SCAN+rVV10": [-5.0, -1.8, 0.4], "optB88-vdW": [-5.0, -1.8, 0.4], "RPBE": [-4.8, -1.7, 0.5], "range": [0.9, 0.7, 0.7], "range_without_RPBE": [0.9, 0.7, 0.7]}}, "backward": {"rev-vdW-DF2_zero_point_change_to_the_top_eV": -0.15, "rev-vdW-DF2_prefactor_over_the_top_at_300_°C_per_s": "5.8e+12", "log10_rate_constant_per_s": {"rev-vdW-DF2": [7.3, 8.3, 9.0], "r²SCAN+rVV10": [6.5, 7.6, 8.4], "optB88-vdW": [6.6, 7.7, 8.5], "RPBE": [6.9, 8.0, 8.7], "range": [0.8, 0.7, 0.6], "range_without_RPBE": [0.8, 0.7, 0.6]}}}, "in_rev-vdW-DF2": {"apart": {"C2H2*": "C to 3 Mo (×2)", "O*": "O to 3 Mo", "CHC*": "C to 3 Mo (×2)", "OH*": "O to 3 Mo"}, "along_the_path": {"before": {"eV_against_the_top_on_the_structures_mesh": -1.67, "parting_C3–H4_Å": 1.1, "forming_H4–O5_Å": 2.74, "bonded": "C to 3 Mo (×2); O to 3 Mo"}, "top": {"eV_against_the_top_on_the_structures_mesh": 0.0, "parting_C3–H4_Å": 1.52, "forming_H4–O5_Å": 1.25, "bonded": "C to 3 Mo (×2); H to 1 Mo; O to 3 Mo"}, "after": {"eV_against_the_top_on_the_structures_mesh": -0.64, "parting_C3–H4_Å": 3.17, "forming_H4–O5_Å": 0.97, "bonded": "C to 3 Mo (×2); O to 3 Mo"}}, "at_the_top": {"bonds_to_the_slab_Å": {"C1–Mo(s)": [2.21, 2.3, 2.31], "C3–Mo(s)": [2.07, 2.19, 2.2], "H4–Mo(s)": [2.03], "O5–Mo(s)": [2.09, 2.13, 2.23]}, "own_bonds_Å": {"C1–H2": 1.1, "C1–C3": 1.42, "H4–O5": 1.25}, "bader_charge_e": -2.05, "bader_charges_e": {"C1": -0.57, "H2": 0.07, "C3": -0.87, "H4": 0.43, "O5": -1.12}, "work_function_eV": {"clean": 4.84, "with_it": 4.71}, "d_band_centre_of_the_bonded_atoms_when_clean_eV": -0.21, "largest_move_of_a_slab_atom_Å": 0.13, "wavenumbers_cm-1": "1583i 306 319 327 368 427 445 460 494 740 891 958 1198 1400 2950", "structure_Å": "C1 0.00 0.00 1.59; H2 -0.37 0.22 2.61; C3 1.10 -0.87 1.37; H4 1.59 -2.24 1.78; O5 1.98 -3.37 1.40; Mo(s) 1.49 0.87 0.07; Mo(s) -0.44 -1.62 0.01; Mo(s) -1.28 0.97 0.08; Mo(s) 2.51 -1.66 0.07; Mo(s) 3.38 -4.26 0.07; Mo(s) 0.57 -4.18 0.09"}}, "run_times": ["a search for a fragment's poses with the learned potential PET-MAD (68 atoms): 90 s on 16 vCPUs (AMD EPYC).", "a search for a step's saddles with the learned potential PET-MAD (69 atoms): 584 s on 16 vCPUs (AMD EPYC).", "rev-vdW-DF2 search for a saddle and its ends in our DFT code, with the learned potential PET-MAD choosing the steps (69 atoms): 364 s on 16 vCPUs (AMD EPYC).", "rev-vdW-DF2 relaxation of a slab in our DFT code (64 atoms): 29 s on 16 vCPUs (AMD EPYC).", "rev-vdW-DF2 single point on a slab in our DFT code, with a search for lower electronic states, 3 runs (64 to 69 atoms): 19 to 242 s each on 16 vCPUs (AMD EPYC).", "r²SCAN+rVV10 single point on a slab in our DFT code, with a search for lower electronic states, 2 runs (64 to 69 atoms): 121 to 123 s each on 16 vCPUs (AMD EPYC).", "optB88-vdW single point on a slab in our DFT code, with a search for lower electronic states, 2 runs (64 to 69 atoms): 37 to 39 s each on 16 vCPUs (AMD EPYC).", "RPBE single point on a slab in our DFT code, with a search for lower electronic states, 2 runs (64 to 69 atoms): 32 to 43 s each on 16 vCPUs (AMD EPYC).", "searches for saddles and their ends with a learned potential, and not DFT (69 atoms): 10 s on one shared H100.", "rev-vdW-DF2 force constants of an adsorbate by finite differences in our DFT code (69 atoms): 454 s on 16 vCPUs (AMD EPYC)."]}